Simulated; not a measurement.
{"material": "amorphous SiO₂/largely crystalline HfO₂ with an oxide layer of 75% La and 25% Tc", "family": "dipole layers between amorphous silica and largely crystalline hafnia", "design": {"dopant": "La", "codopant": "Tc", "share": 25}, "added_cations_1e14_per_cm2": {"La": 5.44, "Tc": 1.81}, "method": "Learned potentials made this structure. NEP89 quenched the two films, and PET-MAD relaxed them, and then, with every mass set to 25 u, melted the middle of the stack at 5000 K, held it at 3200 K for 4.5 ps, cooled it to 1400 K in 9 ps and then to 100 K, and relaxed it. r²SCAN at 500 eV (PAW, Γ point, dipole correction) then relaxed it for up to 12 steps, towards 0.12 eV/Å. Atoms tagged 0 stayed where the potentials put them, and those tagged 2 moved as one body. The undoped stacks' and crystalline oxides' values were calculated beforehand in the DFT code, with the same PAW files. A threshold shift is the vacuum step of a blank, which is the same stack with a layer of HfO₂, less this stack's. In trials with Tc alone, no chain of bonds joined the silica to the hafnia in 8 of 11 cells. The shift of such a cell is that of two separate faces with the oxide between them, and not of a bonded gate stack.", "check_against_measurements": "This method missed its check: for six elements, differences between mean shifts were 0.32 V off, where 0.25 was allowed and predicting no change gives 0.44. That supports a large change's direction, and not its size. The other quantities are unchecked. No measured shift was compared for Tc.", "limits": "There is no silicon channel, gate metal or fixed charge, and the layer was put at the interface by hand. The potentials have no explicit long-range electrostatics. PET-MAD's energies favour large dipoles more than r²SCAN's do, so it probably exaggerates differences between layers. The slab's free faces can set its gap. The melt's height is fixed by an assumed volume for each oxide, which the added thickness mostly repeats.", "note": "This is one small glass. Its step scatters from glass to glass by 0.6 to 1.2 V, depending on the layer, so only the mean of many is a prediction. A state's shares are as the DFT code divides it among the atoms, and another division would give other shares.", "zero_of_the_shifts": "The blank only adds HfO₂ to HfO₂, which should shift nothing, yet its vacuum step lies 0.26 ± 0.05 V from that of the stack with no layer, for an unknown cause. So the zero of these shifts is unsure by about that much, and those from the blank were mostly more negative than the measured ones.", "threshold_shift_of_all_cells_V": {"mean": -0.511, "standard_error": 0.071, "cells": 113, "mean_from_the_stack_with_no_layer": -0.247}, "r2SCAN": {"vacuum_step_hafnia_less_silica_eV": -1.415, "slab_gap_eV": 1.126, "highest_filled_state_shares": {"O": 0.94, "Si": 0.01, "Hf": 0.01, "La": 0.04, "Tc": 0.01}, "lowest_empty_state_shares": {"O": 0.44, "Si": 0.0, "Hf": 0.02, "La": 0.02, "Tc": 0.52}, "threshold_shift_V": -0.085, "largest_force_left_eV_per_angstrom": 0.453, "dopants": {"La": {"effective_coordination_number": 4.96, "oxygen_bond_angstrom": 2.401, "share_of_its_oxygens_on_Si": 0.08, "share_of_its_oxygens_on_Hf": 0.73}, "Tc": {"effective_coordination_number": 4.31, "oxygen_bond_angstrom": 1.753, "share_of_its_oxygens_on_Si": 0.0, "share_of_its_oxygens_on_Hf": 0.44}}, "Si_O_Si_bridges": 46, "oxygens_on_one_Si": 4, "O_O_bonds": 0}, "structure_from_the_learned_potentials": {"cell_angstrom": [10.5, 10.5, 30.0], "elements": "O Si O O O O Si O O O Si O O O Si O O Si O Si O Si O O O Si O Si Si O Si Si O O O O Si O O O O O Si O O O O O Si Si Si Si O O O O O O O O Si O O Si Si Si O O Si O Si O O Hf O Hf Hf Hf Hf O Hf O Hf Hf O O Hf O Hf O Hf O Hf O O Hf O O O Hf O Hf O O O O O O O O O O Hf O O O O O O O O O O O Hf Hf Hf O Hf O O Hf O O O O Hf O Hf O Hf O O O O La O O O O O La O O O O La Tc O O La O O La Tc La O O", "tags": "010100001001101001000101011101000010001111011110110101011011111010010011112211221221121212112222111112212221122121222111122212211112121112222121111111111111111111111111", "positions_angstrom": [[2.121, 7.28, 5.17], [6.176, 9.64, 9.53], [10.264, 1.556, 7.905], [5.894, 1.825, 11.849], [2.691, 8.242, 7.66], [8.355, 8.876, 6.725], [4.831, 10.38, 6.054], [0.05, 10.174, 5.944], [4.184, 10.043, 12.554], [6.27, 8.581, 8.293], [0.687, 0.964, 6.682], [0.016, 8.72, 11.755], [1.513, 2.347, 9.754], [10.127, 7.461, 5.541], [0.041, 7.248, 11.037], [0.096, 8.623, 7.957], [5.405, 4.219, 6.32], [5.228, 5.451, 10.137], [1.073, 3.748, 7.51], [0.381, 2.865, 8.664], [3.674, 9.359, 5.476], [8.509, 3.661, 10.282], [3.021, 3.514, 5.647], [4.887, 9.0, 10.252], [0.8, 4.905, 5.186], [3.777, 9.894, 10.979], [7.251, 9.996, 10.806], [4.84, 3.091, 11.8], [0.868, 6.426, 5.754], [5.316, 3.847, 10.444], [1.425, 3.586, 5.935], [3.498, 0.993, 8.277], [4.831, 1.484, 5.58], [4.603, 10.494, 7.646], [5.633, 6.717, 17.533], [6.742, 6.724, 6.563], [9.913, 8.779, 6.495], [4.023, 2.496, 7.879], [3.477, 0.629, 9.885], [2.511, 5.151, 13.154], [0.352, 6.067, 12.093], [7.745, 4.783, 9.341], [6.857, 8.356, 6.807], [3.948, 5.928, 11.038], [7.549, 6.868, 15.744], [9.935, 3.717, 9.582], [6.411, 6.384, 10.814], [1.055, 6.288, 7.373], [3.928, 5.706, 12.673], [7.914, 5.871, 10.594], [1.317, 7.613, 8.263], [0.945, 4.798, 12.936], [0.813, 2.128, 5.532], [10.251, 2.439, 16.514], [2.126, 0.716, 7.424], [3.309, 2.546, 11.786], [4.929, 4.329, 12.944], [6.137, 9.443, 5.811], [8.118, 2.13, 10.524], [1.116, 7.174, 9.808], [1.301, 9.64, 12.152], [0.855, 3.399, 12.074], [7.781, 2.57, 14.742], [5.452, 5.758, 6.934], [6.876, 1.118, 10.72], [3.242, 7.932, 6.142], [4.287, 6.706, 6.327], [6.133, 0.807, 9.286], [4.372, 2.923, 6.336], [5.309, 5.519, 8.54], [1.749, 2.251, 11.363], [9.013, 7.028, 10.48], [3.846, 2.2, 20.277], [9.603, 5.396, 20.473], [2.542, 3.436, 22.809], [4.292, 4.85, 23.294], [5.938, 2.838, 20.621], [9.649, 1.872, 20.842], [4.292, 10.098, 23.308], [6.046, 5.962, 23.014], [5.967, 9.759, 20.195], [9.541, 3.433, 22.812], [0.792, 4.848, 23.294], [2.136, 6.814, 20.588], [7.786, 2.436, 21.075], [2.542, 0.71, 23.012], [2.127, 9.18, 17.303], [4.291, 8.724, 24.78], [5.99, 6.136, 20.46], [7.788, 3.475, 24.767], [3.679, 6.486, 17.924], [9.378, 0.795, 19.272], [9.543, 2.182, 24.396], [2.541, 8.684, 22.824], [4.288, 3.478, 24.765], [0.793, 10.096, 23.308], [5.407, 9.509, 18.214], [9.162, 6.384, 18.829], [1.27, 2.2, 20.672], [2.611, 3.713, 20.657], [4.195, 7.023, 20.067], [7.794, 4.848, 23.298], [0.791, 6.282, 24.825], [0.208, 7.211, 20.729], [4.292, 1.039, 24.825], [6.039, 3.438, 22.81], [6.039, 8.686, 22.825], [1.013, 4.949, 21.253], [7.358, 0.319, 16.388], [0.792, 1.038, 24.826], [0.795, 3.477, 24.765], [10.397, 6.636, 16.316], [2.542, 7.429, 24.404], [6.152, 4.415, 19.426], [7.797, 6.282, 24.828], [9.542, 0.705, 23.017], [6.044, 0.711, 23.014], [5.291, 1.329, 14.676], [7.789, 5.369, 21.262], [4.357, 4.674, 21.258], [7.733, 10.083, 21.182], [9.543, 5.96, 23.01], [9.54, 8.682, 22.823], [4.292, 6.284, 24.824], [6.406, 8.48, 16.856], [7.79, 10.096, 23.31], [6.042, 2.186, 24.395], [4.263, 7.023, 13.53], [2.487, 0.531, 20.533], [5.579, 9.032, 15.182], [0.459, 9.797, 16.653], [2.543, 2.187, 24.394], [4.212, 10.071, 21.162], [2.541, 5.963, 23.009], [0.767, 10.179, 21.164], [8.31, 4.866, 17.008], [3.837, 8.932, 14.234], [7.792, 1.037, 24.83], [9.544, 7.429, 24.404], [0.792, 8.724, 24.78], [6.044, 7.431, 24.405], [3.116, 7.639, 16.396], [7.787, 8.722, 24.781], [8.41, 4.638, 11.607], [6.086, 1.185, 19.467], [9.339, 8.952, 19.942], [2.358, 9.14, 11.032], [6.862, 7.863, 20.011], [1.767, 9.372, 13.673], [6.117, 2.869, 16.912], [1.203, 0.81, 12.01], [0.986, 0.923, 15.198], [2.637, 0.145, 18.629], [8.351, 8.316, 17.565], [0.381, 4.506, 14.391], [7.626, 0.13, 13.588], [8.406, 2.414, 17.763], [6.981, 1.066, 14.827], [3.139, 10.194, 15.829], [2.431, 5.205, 19.241], [5.911, 4.799, 15.926], [2.529, 2.329, 16.18], [9.691, 3.589, 19.643], [1.296, 4.181, 16.416], [8.857, 6.579, 16.983], [4.403, 1.354, 17.233], [3.738, 4.887, 16.786], [2.054, 7.78, 18.838]]}, "structure_after_r2SCAN": {"cell_angstrom": [10.5, 10.5, 30.0], "elements": "O Si O O O O Si O O O Si O O O Si O O Si O Si O Si O O O Si O Si Si O Si Si O O O O Si O O O O O Si O O O O O Si Si Si Si O O O O O O O O Si O O Si Si Si O O Si O Si O O Hf O Hf Hf Hf Hf O Hf O Hf Hf O O Hf O Hf O Hf O Hf O O Hf O O O Hf O Hf O O O O O O O O O O Hf O O O O O O O O O O O Hf Hf Hf O Hf O O Hf O O O O Hf O Hf O Hf O O O O La O O O O O La O O O O La Tc O O La O O La Tc La O O", "tags": "010100001001101001000101011101000010001111011110110101011011111010010011112211221221121212112222111112212221122121222111122212211112121112222121111111111111111111111111", "positions_angstrom": [[2.121, 7.28, 5.17], [6.11, 9.649, 9.506], [10.264, 1.556, 7.905], [5.832, 1.867, 11.78], [2.691, 8.242, 7.66], [8.355, 8.876, 6.725], [4.831, 10.38, 6.054], [0.05, 10.174, 5.944], [4.014, 10.066, 12.425], [6.27, 8.581, 8.293], [0.687, 0.964, 6.682], [-0.166, 8.768, 11.509], [1.522, 2.392, 9.738], [10.127, 7.461, 5.541], [-0.104, 7.254, 10.895], [0.096, 8.623, 7.957], [5.405, 4.219, 6.32], [5.119, 5.45, 10.12], [1.073, 3.748, 7.51], [0.381, 2.865, 8.664], [3.674, 9.359, 5.476], [8.475, 3.606, 10.272], [3.021, 3.514, 5.647], [4.778, 9.008, 10.15], [0.8, 4.905, 5.186], [3.663, 9.902, 10.87], [7.141, 9.976, 10.811], [4.719, 3.084, 11.782], [0.868, 6.426, 5.754], [5.101, 3.848, 10.41], [1.425, 3.586, 5.935], [3.498, 0.993, 8.277], [4.831, 1.484, 5.58], [4.603, 10.494, 7.646], [5.36, 7.116, 17.381], [6.742, 6.724, 6.563], [9.913, 8.779, 6.495], [4.023, 2.496, 7.879], [3.475, 0.708, 9.871], [2.342, 5.21, 13.016], [0.173, 6.102, 11.982], [7.655, 4.668, 9.316], [6.857, 8.356, 6.807], [3.838, 6.006, 10.967], [7.182, 7.288, 15.334], [9.897, 3.693, 9.566], [6.336, 6.306, 10.826], [1.055, 6.288, 7.373], [3.775, 5.75, 12.587], [7.825, 5.801, 10.527], [1.317, 7.613, 8.263], [0.779, 4.856, 12.819], [0.813, 2.128, 5.532], [9.946, 2.827, 16.261], [2.126, 0.716, 7.424], [3.2, 2.51, 11.846], [4.777, 4.37, 12.892], [6.137, 9.443, 5.811], [8.111, 2.074, 10.555], [1.074, 7.127, 9.781], [1.139, 9.635, 11.956], [0.741, 3.376, 12.069], [7.801, 2.394, 14.364], [5.452, 5.758, 6.934], [6.824, 1.106, 10.697], [3.242, 7.932, 6.142], [4.287, 6.706, 6.327], [6.13, 0.819, 9.241], [4.372, 2.923, 6.336], [5.309, 5.519, 8.54], [1.667, 2.257, 11.341], [8.898, 6.967, 10.296], [3.467, 2.773, 19.475], [9.29, 5.925, 19.916], [2.222, 4.023, 22.209], [3.973, 5.437, 22.695], [5.61, 3.429, 20.053], [9.338, 2.418, 20.296], [3.972, 10.684, 22.708], [5.727, 6.549, 22.414], [5.646, 10.363, 19.716], [9.221, 4.02, 22.213], [0.472, 5.435, 22.695], [1.789, 7.42, 20.118], [7.472, 3.042, 20.471], [2.222, 1.297, 22.412], [1.747, 9.705, 16.769], [3.971, 9.311, 24.18], [5.735, 6.722, 19.537], [7.469, 4.062, 24.167], [3.312, 7.016, 17.486], [9.056, 1.325, 18.751], [9.223, 2.769, 23.796], [2.222, 9.271, 22.225], [3.969, 4.065, 24.165], [0.474, 10.683, 22.708], [4.901, 10.001, 17.818], [9.03, 6.848, 18.197], [0.937, 2.792, 20.152], [2.316, 4.276, 20.079], [3.889, 7.528, 19.617], [7.474, 5.435, 22.698], [0.472, 6.869, 24.225], [-0.126, 7.78, 20.208], [3.973, 1.626, 24.225], [5.72, 4.025, 22.211], [5.72, 9.272, 22.225], [0.703, 5.526, 20.674], [6.968, 0.543, 16.272], [0.473, 1.625, 24.226], [0.475, 4.064, 24.165], [10.105, 7.176, 15.614], [2.223, 8.016, 23.804], [5.948, 4.837, 18.736], [7.478, 6.869, 24.228], [9.222, 1.292, 22.417], [5.725, 1.298, 22.414], [5.118, 1.496, 14.31], [7.429, 6.023, 20.6], [4.104, 5.132, 20.624], [7.447, 10.666, 20.62], [9.224, 6.547, 22.41], [9.221, 9.269, 22.223], [3.973, 6.87, 24.224], [6.176, 8.978, 16.715], [7.471, 10.683, 22.71], [5.723, 2.773, 23.795], [4.182, 6.985, 13.53], [2.138, 1.127, 19.946], [5.315, 9.278, 15.025], [0.081, 10.326, 16.158], [2.224, 2.774, 23.794], [3.864, 10.705, 20.596], [2.221, 6.549, 22.409], [0.43, 10.761, 20.583], [8.299, 5.272, 16.403], [3.551, 9.038, 14.115], [7.473, 1.624, 24.23], [9.224, 8.015, 23.804], [0.473, 9.31, 24.18], [5.724, 8.018, 23.806], [2.779, 8.093, 15.9], [7.468, 9.309, 24.181], [8.362, 4.613, 11.572], [5.775, 1.726, 18.93], [9.05, 9.519, 19.361], [2.202, 9.228, 10.8], [6.619, 8.525, 19.239], [1.58, 9.235, 13.432], [5.812, 3.319, 16.221], [1.045, 0.821, 11.914], [0.599, 1.563, 14.777], [2.196, 0.662, 18.082], [8.22, 8.761, 16.996], [0.117, 4.621, 14.236], [7.335, -0.117, 13.484], [7.954, 2.868, 17.297], [6.757, 1.05, 14.554], [2.834, 10.645, 15.368], [2.072, 5.787, 18.7], [5.48, 5.295, 15.427], [2.174, 2.827, 15.863], [9.402, 4.144, 19.069], [0.884, 4.585, 16.355], [8.604, 7.014, 16.372], [4.072, 1.823, 16.77], [3.411, 5.411, 16.386], [1.752, 8.339, 18.348]]}, "run_times": ["melt and quench of 2 cells with the learned potential PET-MAD, 64 runs (168 atoms): 2,134 to 11,784 s each on 4 vCPUs (AMD EPYC, Intel Xeon).", "r²SCAN relaxation, 128 runs (168 atoms): 155 to 1,141 s each on 16 vCPUs (AMD EPYC, Intel Xeon).", "HSE06 single point, 4 runs (168 atoms): 984 to 2,833 s each on 16 vCPUs (AMD EPYC, Intel Xeon)."]}